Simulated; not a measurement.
{"formula": "C5H9NOS", "space_group": "P2_1/c", "property": "band gap", "method": {"name": "HSE06, without phonons or spin–orbit coupling, but for the values that name the coupling", "program": "dft", "known_error": "In our tests on crystals of molecules or rare-gas atoms, HSE06's gap was 2 to 4.6 eV narrower than our G₀W₀'s and 3.8 narrower than one measured band gap, though 0.3 above one edge of absorption."}, "notes": ["Coordinates of k are in the reciprocal axes of the conventional cell."], "values": {"band_gap_eV": 5.05, "gap_type": "indirect, but nearly direct", "valence_top_at": "Γ", "conduction_bottom_at": "zone-boundary point k = (0.5, 0, 0)", "least_direct_gap_eV": 5.08, "least_direct_gap_at": "zone-boundary point k = (0.5, 0, 0)", "band_gap_with_spin_orbit_eV": 5.04}, "structure": {"cell": {"a": 5.553, "b": 16.665, "c": 8.429, "beta": 122.18}, "sites": [["C", "4e", 0.0625, 0.1577, 0.3729], ["C", "4e", 0.2206, 0.6259, 0.2887], ["C", "4e", 0.221, 0.6222, 0.5649], ["C", "4e", 0.3756, 0.576, 0.2199], ["C", "4e", 0.4075, 0.6926, 0.424], ["H", "4e", 0.0271, 0.1935, 0.4672], ["H", "4e", 0.0653, 0.5259, 0.3812], ["H", "4e", 0.207, 0.1086, 0.453], ["H", "4e", 0.1648, 0.1956, 0.3196], ["H", "4e", 0.2462, 0.5248, 0.1378], ["H", "4e", 0.3589, 0.7522, 0.3615], ["H", "4e", 0.3662, 0.1788, 0.0078], ["H", "4e", 0.4182, 0.6121, 0.1295], ["H", "4e", 0.4237, 0.0535, 0.1625], ["O", "4e", 0.3421, 0.6926, 0.5707], ["N", "4e", 0.1727, 0.5795, 0.4181], ["S", "4e", 0.1479, 0.5979, 0.7273]], "relaxed_in": "r²SCAN+rVV10", "starting_structure": "a measured one from the Crystallography Open Database"}, "ground_state": {"method": "r²SCAN+rVV10", "program": "dft", "energy_above_hull_meV_per_atom": 137, "band_gap_eV": 4.15, "magnetic_order": "none"}, "notes_on_the_results": {"notes": ["The gap with spin–orbit coupling is HSE06's, less the 0.01 eV that the coupling takes from the gap in r²SCAN on this structure.", "The remaining notes are on the crystal's structure and ground state.", "Its volume ends 6% smaller than in the measured structure from which it began. The calculation leaves out thermal and zero-point expansion."]}, "run_times": {"this_property": ["HSE06 single point with band energies (68 atoms, 10 k-points, bands at 6 k-points): 24 s on 32 vCPUs (Intel Xeon).", "r²SCAN single point, 2 runs (68 atoms): 7 s (16 k-points) and 18 s (72 k-points) on 16 vCPUs (Intel Xeon).", "r²SCAN single point with band energies, 2 runs (68 atoms, 16 k-points): 15 s (bands at 11 k-points) and 23 s (bands at 45 k-points) on 16 vCPUs (Intel Xeon).", "r²SCAN+SOC single point with band energies (68 atoms, 16 k-points, with a search for the band edges over many further k-points): 46 s on 16 vCPUs (Intel Xeon).", "Together these used 42 vCPU-minutes.", "Of these, the runs added for a study of the band edges with spin–orbit coupling (methods run: r²SCAN, r²SCAN+SOC) used 29 vCPU-minutes.", "A calculation may also rest on runs that weren't added for it."]}}